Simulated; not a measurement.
{"formula": "NH4CuCl3", "space_group": "P-4m2", "property": "electric field gradients and quadrupole couplings", "method": {"name": "r²SCAN+U (U = 3 eV on Cu)", "program": "dft", "known_error": "In our tests on 74 crystals, none a known magnet or with a U, 83 quadrupole couplings lay typically 10% from the measured ones, but small ones can be far off, and in four salts with nearly degenerate d orbitals Fe's Mössbauer splittings were mostly 1.6 to 3 times too large."}, "notes": ["The gradients are those of the magnetic state, whose order, uneven filling of the orbitals or slight distortion can give a site a gradient or an asymmetry that the structure's symmetry forbids.", "Our tests had no ²H, and no ¹⁴N in a molecule. Where water or a CH₃, NH₃ or NH₄ group turns, a measured coupling is an average, and can be far smaller.", "The remaining notes are on the crystal's structure and ground state.", "r²SCAN+U can choose the wrong magnetic order, or give one to a crystal that really has none."], "caution": "Some of these results are doubtful; see the notes after them.", "values": {"sites": null}, "structure": {"cell": {"a": 4.932, "c": 4.678}, "sites": [["N", "1a", 0, 0, 0], ["H", "4j", 0.1694, 0, 0.1275], ["Cu", "1c", 0.5, 0.5, 0.5], ["Cl", "1b", 0.5, 0.5, 0], ["Cl", "2g", 0, 0.5, 0.5081]], "relaxed_in": "r²SCAN+U (U = 3 eV on Cu)", "starting_structure": "a calculated one from the Alexandria database"}, "ground_state": {"method": "r²SCAN+U", "program": "dft", "energy_above_hull_meV_per_atom": 32, "magnetic_order": "antiferromagnetic"}, "notes_on_the_results": {"notes": ["The gradients are for atoms at rest. Vzz is the tensor's principal value of largest size, in 10²¹ V/m², and η its asymmetry. C_Q is the size of eQVzz/h, for ⁶³Cu, which has spin 3/2 and Q = −220 mb (Stone, IAEA, INDC(NDS)-0833, 2021). A site's number counts its element's sites in the structure's order. None is given as a value, since a gradient at Cu didn't settle.", "The gradient at Cu didn't settle, since its Vzz of about +5.51 changes by 1.43 on a coarser mesh of k-points.", "Vzz at other sites: N +0.04, H +3.02, Cl1 +24.3, Cl2 +18.5.", "At another element's site that isn't called unsure, a coarser mesh of k-points may change the gradient by up to a quarter, or by 0.04 × 10²¹ V/m² where it is small.", "The remaining notes are on the crystal's structure and ground state.", "The electrons with a U may settle in several states, and this is the lowest that a search found in this cell.", "The crystal comes out as a metal with its U, which suits insulators: a U favours moments, and an order of charges or orbitals that would open a gap can be missed."]}, "run_times": {"this_property": ["r²SCAN+U single point with electric field gradients, 2 runs (18 atoms, spin-polarised): 31 s (810 k-points) and 34 s (384 k-points) on 16 vCPUs (Intel Xeon)."]}}